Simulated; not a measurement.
{"formula": "Pd2Au2In", "space_group": "C2/m", "property": "optical response and colour of a metal", "method": {"name": "r²SCAN", "program": "dft", "known_error": "In our tests on 21 metals, its reflectance near 633 nm missed the measured one by 4 percentage points in the median, but by 19 to 28 in copper, TiN and AuAl₂, and in an earlier test by 38 in VN."}, "notes": ["The spectrum is that of independent particles, without local fields or spin–orbit coupling. The free electrons' damping isn't calculated, but taken as 0.1 eV. The transitions between bands are smeared by 0.1 eV, and their lifetimes, which would smooth peaks and dips, are left out.", "A reflectance is a flat surface's at normal incidence, and the colour is that of its mirror reflection in daylight. They and ε are means over polarisations. The film is free-standing and has that mean ε, and the sunlight is AM1.5G. The sphere is far smaller than the wavelength, and a value for a range is a mean over photon energy.", "r²SCAN puts the filled d bands of Au too high, so any transitions from them begin too low, in a true metal by some tenths of an eV.", "The lowest plasmon is taken as the first energy at which ε₁ rises through zero with an ε₂ under 2, or under 5 if that zero is sharp."], "values": {"unscreened_plasma_energy_of_free_electrons_eV": 6.99, "least_unscreened_plasma_energy_over_polarisations_eV": 6.78, "polarisation_of_plasmon_and_onset": "none, as they are those of the mean ε", "lowest_plasmon_eV": null, "interband_onset_eV": null, "reflectance_percent": {"450 nm": 48, "550 nm": 55, "633 nm": 59, "650 nm": 60}, "permittivity_at_633_nm": {"ε1": -6.3, "ε2": 12}, "interband_ε2": {"0.5 eV": 34, "0.75 eV": 10, "1 eV": 7.0, "1.25 eV": 8.2, "1.5 eV": 9.3, "2 eV": 11, "3 eV": 8.6, "5 eV": 5.8}, "plasmonic_quality_−ε1/ε2_at_633_nm": 0.53, "colour_CIELAB": {"L*": 79, "a*": 0, "b*": 7, "C*": 7}, "sunlight_absorbed_by_an_opaque_piece_percent": 31, "daylight_through_a_10_nm_film_percent": 36, "width_of_hyperbolic_range_eV": 0.0, "absorption_of_a_small_sphere_in_water_um2_per_um3": {"400 to 700 nm": 25, "700 to 1350 nm": 5.3}, "mean_interband_ε2_from_800_to_2500_nm": 11}, "structure": {"cell": {"a": 9.053, "b": 4.075, "c": 9.14, "beta": 89.91}, "sites": [["Pd", "4i", 0.049, 0, 0.3492], ["Pd", "4i", 0.1487, 0, 0.0516], ["Au", "4i", 0.3515, 0, 0.4518], ["Au", "4i", 0.4477, 0, 0.1471], ["In", "4i", 0.2539, 0, 0.7574]], "relaxed_in": "r²SCAN", "starting_structure": "a calculated one from the Alexandria database"}, "ground_state": {"method": "r²SCAN", "program": "dft", "energy_above_hull_meV_per_atom": 60, "magnetic_order": "none"}, "notes_on_the_results": {"notes": ["The free electrons' plasma energy is 6.99 eV (7.2 along a, 7.0 along b and 6.8 along c). The mean ε₁ first rises through zero at 5.58 eV, but with an ε₂ of 5.3 that is too damped to count as a plasmon. The mean ε has no plasmon up to 24 eV.", "Up to 8 eV, the mean ε₂ of the transitions between bands has a local peak of 11 at 2.0 eV. It is already over 1 at 0.3 eV, the lowest energy that is looked at, so no onset is given.", "At 633 nm, depending on the polarisation, the reflectance runs from 57 to 60%, a contrast of 3 points.", "The absorption of a small sphere of it in water has no strong, clear peak between 0.5 and 5 eV, but rises to 72 μm² per μm³ by 5 eV. The sphere's plasmon needs ε₁ near −3.5 and a small ε₂.", "From 5.35 eV to 6.51 eV, ε₁ is negative for one polarisation and positive for another, and that is the widest of several such stretches. But to count as hyperbolic it has to be larger in size than ε₂ in both, and no such range is 0.05 eV wide. Within that stretch it comes nearest at 5.74 eV, where ε is −0.25 + 5.3i at 38° from c and 0.24 + 5.2i along b."]}, "run_times": {"this_property": ["r²SCAN single point with independent-particle optics (10 atoms, 384 k-points, 192-point k-mesh for the optics, 160 bands, k·p interpolation between the k-points): 3.3 min on 16 vCPUs (Intel Xeon)."]}}